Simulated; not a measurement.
{"formula": "Ag2MgF4", "space_group": "Cmmm", "property": "electric field gradients and quadrupole couplings", "method": {"name": "r²SCAN", "program": "dft", "known_error": "In our tests on 74 crystals, 83 quadrupole couplings of various elements lay typically 10% from the measured ones, and within 25% four times in five, though small ones can be far off."}, "notes": ["The gradients are for atoms at rest. Vzz is the tensor's principal value of largest size. A coupling is the size of eQVzz/h, for the isotope's tabulated quadrupole moment Q (Stone, IAEA, INDC(NDS)-0833, 2021). A site's number counts its element's sites in the structure's order.", "The remaining notes are on the crystal's structure and ground state.", "r²SCAN puts Cu's and Ag's filled d levels too high, so such a compound's gap is typically 1 to 2 eV too narrow, and can close."], "structure": {"cell": {"a": 5.243, "b": 11.426, "c": 3.048}, "sites": [["Ag", "4i", 0, 0.173, 0], ["Mg", "2c", 0.5, 0, 0.5], ["F", "4g", 0.2537, 0, 0], ["F", "4j", 0, 0.3293, 0.5]], "relaxed_in": "r²SCAN", "starting_structure": "a calculated one from the Alexandria database"}, "values": {"sites": {"Ag": {"Vzz_1e21_V_per_m2": -7.87, "asymmetry": 0.09}, "Mg": {"Vzz_1e21_V_per_m2": 1.1, "asymmetry": 0.53, "Vzz_axis": "along a", "isotope": "25Mg", "quadrupole_coupling_size_MHz": 5.31, "highest_NQR_line_MHz": 1.52}, "F1": {"Vzz_1e21_V_per_m2": -0.89, "asymmetry": 0.43}, "F2": {"Vzz_1e21_V_per_m2": 4.54, "asymmetry": 0.28}}}, "ground_state": {"method": "r²SCAN", "program": "dft", "energy_above_hull_meV_per_atom": 41, "magnetic_order": "none"}, "run_times": {"this_property": ["r²SCAN single point with electric field gradients (7 atoms, 384 k-points): 9 s on 4 vCPUs (AMD EPYC)."]}}